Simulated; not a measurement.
{"formula": "MoPt6Ag", "space_group": "P4/mmm", "property": "orbital make-up of the electronic states", "method": {"name": "r²SCAN, with Löwdin's projections of the states", "program": "our DFT code", "known_error": "In our tests on 61 crystals, our DFT code and VASP agreed within 0.05 eV on a centre and 1 point on a share nine times in ten, but another choice of orbitals often changes a share by 10 to 60% of itself, and typically moves a centre by 0.1 eV, or by 0.3 for an early metal's d and 0.7 for a metal's p."}, "notes": ["Our DFT code projects the states on free atoms' orbitals, made orthogonal by Löwdin's method, and our own script averages over energy, so counts and shares are approximate.", "A shell's centre is the mean energy of the middle 80% of its filled states, over all its element's atoms, and its marks are the means around their 10% and 90% points. Its count includes its share of the bonds, so a formally empty shell has one too.", "Energies are from the Fermi level, and states are counted down to −12 eV, or −17 for Mo 4d. A shell may have gaps between its marks, so its centre is a mean and needn't be a level. Weight in a distant band can pull a mark far out, and the centre too.", "Densities of states are of both spins, and are converged to about 5%, except beside narrow peaks and in dips. Those at the Fermi level are averaged over about 0.1 eV, so beside a steep edge they take in its tail.", "The rest of the states lies in shells that aren't named, such as most elements' outer s, or in no orbital, as between the atoms. Most metals' empty p shells aren't projected on, so their neighbours' counts and shares take in part of that weight.", "These states are calculated without spin–orbit coupling, which would split Pt 5d."], "caution": "The crystal's structure or ground state is in some doubt; see the notes after the results.", "values": {"filled_shells": {"Mo 4d": {"electrons_per_atom": 5.0, "centre_eV": -3.65, "lower_mark_eV": -6.6, "upper_mark_eV": -0.6}, "Pt 5d": {"electrons_per_atom": 8.9, "centre_eV": -3.56, "lower_mark_eV": -6.2, "upper_mark_eV": -1.0}, "Ag 4d": {"electrons_per_atom": 9.8, "centre_eV": -4.35, "lower_mark_eV": -6.1, "upper_mark_eV": -1.9}}, "states_at_the_fermi_level_per_eV_per_atom": 0.78, "mean_states_per_eV_per_atom_in_ranges_from_the_fermi_level": {"−1.5 to 0 eV": 0.94, "−0.3 to 0 eV": 0.94, "0 to 0.3 eV": 0.66, "0 to 1.5 eV": 0.75}, "shares_at_the_fermi_level_percent": {"Pt 5d": 70, "Mo 4d": 20, "Ag 4d": 2, "the rest": 8}, "states_at_the_fermi_level_per_eV_per_atom_of_its_element": {"Mo 4d": 1.24, "Pt 5d": 0.73, "Ag 4d": 0.14}}, "structure": {"cell": {"a": 3.967, "c": 7.83}, "sites": [["Mo", "1a", 0, 0, 0], ["Pt", "1c", 0.5, 0.5, 0], ["Pt", "1d", 0.5, 0.5, 0.5], ["Pt", "4i", 0, 0.5, 0.2403], ["Ag", "1b", 0, 0, 0.5]], "relaxed_in": "r²SCAN", "starting_structure": "a calculated one from the Alexandria database"}, "ground_state": {"method": "r²SCAN", "program": "our DFT code", "energy_above_hull_meV_per_atom": 17, "magnetic_order": "antiferromagnetic", "kind_of_order_is_decided_in_this_method": false}, "notes_on_the_results": {"notes": ["Within 1.5 eV of the Fermi level the density of states, per eV and atom and averaged over about 0.1 eV, is highest (1.21) at the lower end of that range. Within 1.5 eV of the Fermi level it is lowest (0.43) at the upper end of that range.", "The remaining notes are on the crystal's structure and ground state.", "The magnetic order is undecided, since the lowest states are too close to rank with confidence. DFT often gives a metal weak moments that the real one lacks, so this one's may not be real.", "Spin–orbit coupling takes the ground state's largest spin moment from 0.28 to 0.19 μB."]}, "run_times": {"this_property": ["Our DFT code, r²SCAN single point with density of states (16 atoms, 243 k-points, 1,445-point k-mesh for the density of states, spin-polarised): 48 s on 16 vCPUs (AMD EPYC)."]}}